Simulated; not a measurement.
{"material": "monolayer TiS₃ on Co(10-10)", "family": "contacts to monolayer semiconductors", "design": {"channel": "TiS3", "contact": "Co", "face": "(10-10)"}, "method": "r²SCAN+rVV10 with PAW at 420 eV and 0.1 eV of Gaussian smearing relaxes one sheet on a slab at least 6.5 Å thick, from a structure that the learned potential PET-MAD has chosen and relaxed. A metal's values are the mean of two thicknesses. The free sheet's band edges are HSE06's, with spin–orbit shifts from r²SCAN in VASP.", "check_against_measurements": {"summary": "Against published spectra of 18 monolayers on clean conductors (such as those of Bruix et al.), hole barriers were 0.20 eV off (root mean square, and 0.64 at worst), and the change from one channel to another 0.13 eV off, while three monolayer transistors' electron barriers (Xing et al. and Liu et al.) were 0.16 to 0.63 eV under the calculated ones. The change from one contact to another is much less sure: in those spectra it was 0.23 eV off, no better than predicting no change (0.20), and in devices, mostly of thicker flakes that were calculated as one sheet, it was 0.34 eV off against 0.42, a gain that rests on one laboratory's series, with only 5 of 14 large calculated changes measured at half their size or more. One more measured contact gave no result, as its relaxation didn't settle. A later comparison, with one spectrum each of MoSSe, WSSe, PtTe₂, phosphorene, arsenene and PbI₂ (such as that of Sakano et al.), was worse: their hole barriers were 0.38 eV off (0.73 for phosphorene), and a change of channel 0.41 eV, against 0.73 for predicting none. Beyond those, only the dichalcogenides of Mo and W, PtSe₂, InSe and GaSe were compared. The other properties, the metallic compounds and most of the other contacts weren't.", "properties": {"electron barrier": {"bar": "missed, with an error of 0.23 eV in a change of contact in spectra, against 0.20 for predicting no change, though it met the bar in devices and, over all the spectra, for a change of channel", "least_change_taken_as_resolved": "0.45 eV"}, "hole barrier": {"bar": "missed, with an error of 0.23 eV in a change of contact in spectra, against 0.20 for predicting no change, though it met the bar in devices and, over all the spectra, for a change of channel", "least_change_taken_as_resolved": "0.45 eV"}}, "failed": {"a barrier's change between two contacts, against spectra": "an error in a change of 0.23 eV, against a bar of 0.40 and 0.20 for predicting no change, though it beat that against devices"}}, "no_result": "The electrons did not reach self-consistency.", "run_times": ["starting structure from the learned potential PET-MAD, 2 runs (128 to 148 atoms): 105 to 239 s each on 16 vCPUs (AMD EPYC, Intel Xeon).", "r²SCAN+rVV10 relaxation in our DFT code, 5 runs (128 to 148 atoms): 5,461 to 6,127 s each on 60 vCPUs (AMD EPYC, Intel Xeon).", "r²SCAN+rVV10 single point in our DFT code (128 atoms): 4,185 s on 60 vCPUs (Intel Xeon).", "a step, with no result: 6,493 s on 60 vCPUs (Intel Xeon)."]}